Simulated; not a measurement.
{"formula": "Ti4V2C3S3", "space_group": "C2/c", "property": "Bader charges", "method": {"name": "r²SCAN, with Bader's analysis of the density", "program": "our DFT code", "known_error": "In our tests on over 100 crystals, our DFT code's and VASP's mean charges of an element differed by 0.01 e in the median, and by about 0.3 e at most, in perchlorates, where our DFT code's match a calculation with all the electrons."}, "notes": ["A Bader charge is not an oxidation state: in a salt it's usually smaller, and in an alloy it also counts how the atoms share the space.", "Our own script averages the atoms' charges, and gives any maximum of the density on a bond between two like atoms of a non-metal or metalloid to those atoms.", "Electrons between the atoms, as in an electride, count as an atom's unless the density has a maximum there."], "caution": "The crystal's structure or ground state is in some doubt; see the notes after the results.", "values": {"mean_charges_e": {"Ti": 1.66, "V": 1.43, "C": -1.93, "S": -1.23}, "mean_basin_volumes_Å3": {"Ti": 8.5, "V": 8.8, "C": 12.6, "S": 18.5}}, "structure": {"cell": {"a": 9.538, "b": 5.508, "c": 11.462, "beta": 106.05}, "sites": [["Ti", "8f", 0.1165, 0.0828, 0.0999], ["Ti", "8f", 0.2164, 0.0831, 0.4], ["V", "8f", 0.0534, 0.4161, 0.9092], ["C", "4c", 0.25, 0.25, 0], ["C", "8f", 0.083, 0.2508, 0.5], ["S", "4e", 0, 0.9072, 0.25], ["S", "8f", 0.1621, 0.4212, 0.2499]], "relaxed_in": "r²SCAN", "starting_structure": "a calculated one from the Open Quantum Materials Database"}, "ground_state": {"method": "r²SCAN", "program": "our DFT code", "energy_above_hull_meV_per_atom": 36, "magnetic_order": "antiferromagnetic", "kind_of_order_is_decided_in_this_method": false}, "notes_on_the_results": {"notes": ["The remaining notes are on the crystal's structure and ground state.", "The magnetic order is undecided, since the lowest states are too close to rank with confidence. Only some starts reach its moments, and DFT often gives such a metal moments that the real one lacks, so this one's may not be real."]}, "run_times": {"this_property": ["Our DFT code, r²SCAN single point with Bader charges (24 atoms, 324 k-points, spin-polarised): 3.2 min on 16 vCPUs (AMD EPYC)."]}}